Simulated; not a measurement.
{"formula": "Mg2ZnO3", "space_group": "P-3m1", "property": "Seebeck coefficient against doping and temperature", "of": {"carriers": "electrons"}, "method": {"name": "Boltzmann equation at a constant relaxation time, on r²SCAN's bands with spin–orbit coupling", "program": "The DFT code and BoltzTraP2 26.3.1"}, "notes": ["BoltzTraP2 interpolated the bands from 203 k-points that symmetry leaves distinct, and misses further points near the edges by about 1 meV.", "Each mass is that of one parabolic band with as many electrons and the same conductivity or Seebeck coefficient.", "The values without an axis are for grains of all orientations side by side.", "While one sign of carrier conducts, the coefficient depends on how the relaxation time changes with energy, and not on its length. The second set of values has scattering in proportion to the density of states, which in doped crystals missed measurements by more, nearly always falling short, and sometimes had the wrong sign.", "The highest power factor is sought among the dopings of 10¹⁷ to 10²¹ per cm³ that give the coefficient the carriers' own sign, and leave the Fermi level within 0.5 eV of the gap.", "Doping only moves the Fermi level in the static crystal's bands, which is crude at 10²¹ per cm³. Phonon drag and polarons are left out, and whether the crystal can be so doped or so heated isn't calculated.", "The remaining notes are on the crystal's structure and ground state.", "The gap in r²SCAN is typically 20 to 30% too narrow, by our tests."], "caution": "Some of these results are doubtful; see the notes after them.", "structure": {"cell": {"a": 2.991, "c": 7.307}, "sites": [["Mg", "2d", "1/3", "2/3", 0.3341], ["Zn", "1a", 0, 0, 0], ["O", "1b", 0, 0, 0.5], ["O", "2d", "1/3", "2/3", 0.8283]], "relaxed_in": "r²SCAN", "starting_structure": "a calculated one from the Materials Project"}, "values": {"net_doping_per_cm3": [1e+18, 1e+19, 1e+20, 1e+21], "seebeck_coefficient_microvolt_per_K": {"300 K": [-355, -170, -48, null], "600 K": [-445, -252, -92, null], "900 K": [-499, -303, -129, null]}, "seebeck_coefficient_with_scattering_by_density_of_states_microvolt_per_K": {"300 K": [-305, -129, -28, null], "600 K": [-395, -204, -58, null], "900 K": [-447, -253, -86, null]}, "seebeck_coefficient_by_axis_microvolt_per_K": {"a": {"300 K": [-355, -170, -49, null], "600 K": [-445, -252, -93, null], "900 K": [-500, -304, -130, null]}, "c": {"300 K": [-354, -169, -48, null], "600 K": [-444, -251, -91, null], "900 K": [-497, -301, -127, null]}}, "conductivity_over_relaxation_time_1e18_per_ohm_m_s": {"300 K": [0.081, 0.8, 7.4, null], "600 K": [0.078, 0.78, 7.3, null], "900 K": [0.076, 0.75, 7.1, null]}, "conductivity_over_relaxation_time_by_axis_1e18_per_ohm_m_s": {"a": {"300 K": [0.082, 0.81, 7.5, null], "600 K": [0.079, 0.79, 7.4, null], "900 K": [0.077, 0.76, 7.3, null]}, "c": {"300 K": [0.08, 0.79, 7.2, null], "600 K": [0.077, 0.76, 7.1, null], "900 K": [0.074, 0.73, 6.9, null]}}, "fermi_level_above_the_conduction_band_bottom_eV": {"300 K": [-0.04, 0.04, 0.22, null], "600 K": [-0.14, -0.01, 0.21, null], "900 K": [-0.26, -0.07, 0.19, null]}, "conductivity_mass_in_electron_masses": {"300 K": [0.35, 0.35, 0.38, null], "600 K": [0.36, 0.36, 0.39, null], "900 K": [0.37, 0.37, 0.4, null]}, "seebeck_mass_in_electron_masses": {"300 K": [0.34, 0.34, 0.35, null], "600 K": [0.34, 0.34, 0.35, null], "900 K": [0.35, 0.35, 0.36, null]}, "highest_power_factor_over_relaxation_time_1e10_W_per_m_K2_s": {"300 K": 2.4, "600 K": 6.6, "900 K": 12}, "doping_at_that_power_factor_per_cm3": {"300 K": 2e+19, "600 K": 5e+19, "900 K": 9e+19}, "seebeck_coefficient_at_that_power_factor_microvolt_per_K": {"300 K": -130, "600 K": -135, "900 K": -136}, "gap_of_these_bands_eV": 3.89}, "ground_state": {"method": "r²SCAN", "program": "dft", "energy_above_hull_meV_per_atom": 34, "magnetic_order": "none"}, "notes_on_the_results": {"notes": ["The bands have a gap of 3.89 eV, against a gap of 3.90 eV without spin–orbit coupling.", "Within 0.3 eV of their bottom, the conduction bands have minima at Γ (one valley).", "A null Seebeck coefficient at one doping is where the Fermi level would lie over 0.5 eV beyond the gap, which wasn't calculated.", "The remaining notes are on the crystal's structure and ground state.", "Learned potentials relaxed some other structures of this formula and put them higher, and DFT didn't calculate them, so one may still be lower."], "on_the_method": {"known_error": "In our only tests with gaps over 1 eV in r²SCAN, on three oxides and TiCoSb, whose gaps reach 2.2 eV, it fell short of all 14 measured coefficients, typically by a third."}}, "run_times": {"this_property": ["r²SCAN+SOC single point with band energies, 2 runs (6 atoms, 243 k-points): 10 s (bands at 24 k-points) and 14 s (bands at 78 k-points) on 4 vCPUs (AMD EPYC).", "r²SCAN+SOC single point with band energies (6 atoms, 243 k-points, bands at 125 k-points): 8 s on 16 vCPUs (AMD EPYC).", "BoltzTraP2, band interpolation and Boltzmann transport (6 atoms, 8 bands, 203 irreducible k-points): 12 s on 4 vCPUs (AMD EPYC).", "BoltzTraP2, band interpolation and search for valleys (6 atoms, 8 bands, 203 irreducible k-points): 6 s on 4 vCPUs (AMD EPYC).", "Together these used 4.9 vCPU-minutes."]}}